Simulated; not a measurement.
{"formula": "RbBaPS4", "space_group": "Pnma", "property": "refractive index and optical absorption", "method": {"name": "r²SCAN+rVV10 by independent particles, moved to HSE06's gap, without excitons, local fields, phonons or spin–orbit coupling", "program": "dft", "known_error": "In our tests on 54 crystals with direct gaps over 1.2 eV, it missed the refractive index measured below the gap by 3% on average, while Abbe numbers were about a quarter too high, and absorption near the edge was often only half the measured."}, "notes": ["The onsets share the error of HSE06's gap. In our tests on 150 semiconductors to which it gave 1 to 4 eV, HSE06 missed the measured gap by 0.3 eV on average, and was up to about 1 eV too narrow in ionic ones.", "The remaining notes are on the crystal's structure and ground state.", "The gap in r²SCAN+rVV10 is typically 20 to 30% too narrow, by our tests."], "structure": {"cell": {"a": 11.433, "b": 6.711, "c": 10.051}, "sites": [["Rb", "4c", 0.0853, 0.25, 0.1558], ["Ba", "4c", 0.1496, 0.25, 0.6041], ["P", "4c", 0.3153, 0.25, 0.892], ["S", "4c", 0.4095, 0.25, 0.0658], ["S", "4c", 0.4202, 0.25, 0.7266], ["S", "8d", 0.213, 0.0018, 0.8831]], "relaxed_in": "r²SCAN+rVV10", "starting_structure": "a calculated one from the Materials Project"}, "values": {"refractive_index_at_long_wavelengths": 2.06, "electronic_permittivity": 4.23, "refractive_index_at_589_nm": 2.12, "refractive_index_at_589_nm_by_polarisation": {"along a": 2.11, "along b": 2.14, "along c": 2.12}, "birefringence_at_long_wavelengths": 0.023, "birefringence_at_589_nm": 0.032, "abbe_number": 22, "onset_of_direct_absorption_at_1_per_μm_eV": 3.93, "onset_above_band_gap_eV": 0.67, "onset_of_direct_absorption_at_10_per_μm_eV": 4.77, "direct_absorption_at_589_nm_per_μm": 0, "efficiency_of_an_ideal_solar_cell_0.5_μm_thick_by_direct_absorption_percent": 0.3}, "ground_state": {"method": "r²SCAN+rVV10", "program": "dft", "energy_above_hull_meV_per_atom": 0, "magnetic_order": "none"}, "notes_on_the_results": {"notes": ["Every transition is moved up by 0.73 eV, which makes the least direct gap 3.28 eV, as in HSE06. The band gap in HSE06 is 3.26 eV, and without phonons nothing is absorbed between the two.", "The transition across r²SCAN+rVV10's least direct gap, at Γ, is weak: its Kane energy 2|p|²/m is 0.02 eV, as a mean over polarisations (0.00 along a, 0.05 along b and 0.00 along c). The first transition at that point whose mean Kane energy is 1 eV or more lies 1.13 eV higher.", "Direct absorption that is under 1 per μm, but can still matter in a thick piece, begins at the least direct gap of 3.28 eV.", "Some polarisation reaches 1 per μm at 3.77 eV, and at 4.26 eV all of them do, a spread of 0.49 eV. By axis, it is first reached at 4.26 eV along a, 3.77 eV along b and 4.11 eV along c.", "Up to 10 eV, the mean ε₂, smoothed, has peaks of 6.6 at 7.1 eV and 6.9 at 8.5 eV."]}, "run_times": {"this_property": ["HSE06 single point with band energies, 2 runs (28 atoms, 18 k-points): 30 s (bands at 1 k-point) and 37 s (bands at 4 k-points) on 32 vCPUs (AMD EPYC).", "r²SCAN+rVV10 single point with independent-particle optics, 2 runs (28 atoms, 24 k-points): 24 s (1 k-point for the optics, 79 empty bands) and 5.6 min (157 empty bands) on 16 vCPUs (AMD EPYC).", "Together these used 2.2 vCPU-hours."]}}